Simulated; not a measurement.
{"formula": "C13H14O5", "space_group": "P2_1", "property": "refractive index and optical absorption", "method": {"name": "r²SCAN+rVV10 by independent particles, moved to HSE06's gap, without excitons, local fields, phonons or spin–orbit coupling", "program": "dft", "known_error": "In our tests on three crystals of molecules or rare-gas atoms the refractive index was 6 to 9% too high, partly because their relaxed cells are denser than the measured ones."}, "notes": ["The onsets rest on HSE06's gap, which is too narrow in such crystals, and leave out excitons, which lower a real edge and so take back much of that error, or reverse it. In our two tests, that gap lay 0.3 and 0.4 eV above the measured edge of absorption.", "Coordinates of k are in the reciprocal axes of the conventional cell.", "The remaining notes are on the crystal's structure and ground state.", "In a crystal of molecules, the gap in r²SCAN+rVV10 was typically 35 to 45% narrower than by G₀W₀ in our tests."], "values": {"refractive_index_at_long_wavelengths": 1.66, "electronic_permittivity": 2.77, "refractive_index_at_589_nm": 1.69, "refractive_index_at_589_nm_by_polarisation": {"along b": 1.67, "at 35° from c": 1.67, "at 41° from a": 1.72}, "birefringence_at_long_wavelengths": 0.045, "birefringence_at_589_nm": 0.052, "abbe_number": 42, "onset_of_direct_absorption_at_1_per_μm_eV": 5.44, "onset_above_band_gap_eV": 0.15, "onset_of_direct_absorption_at_10_per_μm_eV": 5.88, "direct_absorption_at_589_nm_per_μm": 0, "efficiency_of_an_ideal_solar_cell_0.5_μm_thick_by_direct_absorption_percent": 0.0}, "structure": {"cell": {"a": 6.155, "b": 7.005, "c": 12.614, "beta": 95.65}, "sites": [["C", "2a", 0.0079, -0.0226, 0.4447], ["C", "2a", 0.0384, 0.5929, 0.6445], ["C", "2a", 0.0784, 0.3265, 0.2218], ["C", "2a", 0.1258, 0.2023, 0.3175], ["C", "2a", 0.1373, 0.6064, 0.1458], ["C", "2a", 0.2188, 0.9716, 0.4952], ["C", "2a", 0.2381, 0.8051, 0.1605], ["C", "2a", 0.2741, 0.4586, 0.092], ["C", "2a", 0.3379, 0.1944, 0.3676], ["C", "2a", 0.3844, 0.0789, 0.4564], ["C", "2a", 0.408, 0.1862, 0.74], ["C", "2a", 0.4871, 0.7988, 0.1648], ["C", "2a", 0.4818, 0, 0.8894], ["H", "2a", 0.0243, 0.1215, 0.8985], ["H", "2a", 0.0895, 0.8067, 0.8148], ["H", "2a", 0.119, 0.3916, 0.5251], ["H", "2a", 0.2025, 0.599, 0.6849], ["H", "2a", 0.1851, 0.0498, 0.0881], ["H", "2a", 0.193, 0.8623, 0.2363], ["H", "2a", 0.2248, 0.448, 0.0068], ["H", "2a", 0.2531, 0.8843, 0.5657], ["H", "2a", 0.2401, 0.231, 0.7163], ["H", "2a", 0.3863, 0.9023, 0.9336], ["H", "2a", 0.4477, 0.443, 0.8416], ["H", "2a", 0.4623, 0.2799, 0.335], ["H", "2a", 0.451, 0.5731, 0.504], ["H", "2a", 0.4961, 0.6922, 0.3283], ["O", "2a", 0.1151, 0.5197, 0.247], ["O", "2a", 0.1474, 0.9161, 0.0733], ["O", "2a", 0.2261, 0.283, 0.143], ["O", "2a", 0.4038, 0.9943, 0.7796], ["O", "2a", 0.448, 0.1889, 0.9233]], "relaxed_in": "r²SCAN+rVV10", "starting_structure": "a measured one from the Crystallography Open Database"}, "ground_state": {"method": "r²SCAN+rVV10", "program": "dft", "energy_above_hull_meV_per_atom": 249, "magnetic_order": "none"}, "notes_on_the_results": {"notes": ["Every transition is moved up by 1.18 eV, which makes the least direct gap 5.36 eV, as in HSE06. The band gap in HSE06 is 5.28 eV, and without phonons nothing is absorbed between the two.", "The transition across r²SCAN+rVV10's least direct gap, at a point near k = (0.33, 0, −0.17), is weak: its Kane energy 2|p|²/m is 0.02 eV, as a mean over polarisations. The first transition at that point whose mean Kane energy is 1 eV or more lies 0.82 eV higher.", "Some polarisation reaches 1 per μm at 5.36 eV, and at 5.45 eV all of them do, a spread of 0.09 eV. The first polarisation lies at 21° from c and the last at 27° from c, 48° apart. In between, the strongest absorption falls back to 1.0 per μm, at 5.41 eV.", "Up to 12 eV, the mean ε₂, smoothed by 0.1 eV, has a peak of 5.0 at 6.4 eV.", "The remaining notes are on the crystal's structure and ground state.", "Its volume ends 7% smaller than in the measured structure from which it began. The calculation leaves out thermal and zero-point expansion."]}, "run_times": {"this_property": ["HSE06 single point with band energies (64 atoms, 12 k-points, bands at 8 k-points): 54 s on 16 vCPUs (Intel Xeon).", "r²SCAN+rVV10 single point with independent-particle optics (64 atoms, 36 k-points, 18-point k-mesh for the optics, 237 bands, k·p interpolation between the k-points): 77 s on 16 vCPUs (Intel Xeon).", "r²SCAN+rVV10 single point with independent-particle optics (64 atoms, 36 k-points, 1 k-point for the optics, 92 empty bands): 39 s on 16 vCPUs (Intel Xeon).", "Together these used 45 vCPU-minutes."]}}